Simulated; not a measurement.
{"property": "capture of carriers at a defect's level", "host": "4H-SiC", "formula": "SiC", "space_group": "P6_3mc", "defect": "B on a site of C next to vanadium (V, which isn't a vacancy) on a site of Si", "symbol": "B_C–V_Si", "level": "(-1/-2)", "lies_on": "the quasi-cubic site of C and the quasi-cubic site of Si", "series": ["Capture at the levels of B_C–V_Si in 4H-SiC", "Capture at the (-1/-2) level of B_C in 4H-SiC, alone and with a neighbouring defect", "Capture at the (-1/-2) level of V_Si in 4H-SiC, alone and with a neighbouring defect"], "method": "Every value is calculated by DFT, and not measured, in our plane-wave PAW DFT code. Each is under its method's name: the screened hybrid HSE06; DD-r²SCAN, which is r²SCAN with a share of 1/ε∞ = 0.151 of unscreened exact exchange; the middle-range hybrid HISS; or plain r²SCAN, whose gap is too narrow. The cell has 160 sites, on r²SCAN's lattice, with a shifted 2×2×2 k-mesh and smooth cutoffs centred on 390 eV (HSE06, DD-r²SCAN, HISS and r²SCAN). Each charge's start came from a search of many sites, shapes and spins in r²SCAN and HSE06, on an earlier build. HSE06 relaxed those starts. To find two states that a downhill path joins, one charge's structure is then given the other charge and relaxed. Each method relaxed both states at those spins, and followed each along the line through the minima, with closed shells kept unpolarised. Lower electronic states were searched for at both minima's structures, and not at the other points. The points take a looser SCF tolerance than the default, which moved a test's energy by under 0.2 meV. Where the carrier leaves its orbital on the defect, the difference of the two curves is extended as a straight line. Levels have Kumagai and Oba's correction (Phys. Rev. B 89, 195205), and count from that method's own band edges. The ions beyond the cell are added, as a second vibration that a point charge displaces, to the relaxation energies, Huang–Rhys factors, light, barriers and cross-sections. Cross-sections follow Alkauskas, Yan and Van de Walle (Phys. Rev. B 90, 075202), on each method's anharmonic curves. All take HSE06's electron–phonon coupling with the bands within 26 meV of the edge, uncorrected for the cell's charge, and a point charge's Sommerfeld factor at HSE06's harmonic mean mass. That analysis is by our own code. There is no spin–orbit coupling, dispersion term, vibrational entropy or narrowing of the gap by vibrations.", "lab_check": {"result": "This kind missed most of the marks that were set before it was compared with measurements. Only its levels passed. The figures are HSE06's, mostly for Si, Ge and GaN, and no gate oxide or silicon nitride was checked.", "levels": "Passed in HSE06 and DD-r²SCAN, and missed in the other two. 55 of 57 were found, and missed by 0.13 eV on average (10% of the gap), and by up to 0.67. DD-r²SCAN's missed by 0.13, HISS's by 0.18 and r²SCAN's by 0.28. Differences within a host missed by 0.14 eV, which is 90% of their mean size, though those over 0.2 eV had the right sign in 93% of pairs. The only three in oxides (Ga₂O₃ and ZnO) were all about 0.4 eV too shallow (34 to 71% of their depth). HSE06's gaps of GaN and AlN are 8% too narrow, and the other hybrids' 5 to 16% too wide. Oxides' gaps may be further off.", "relaxation_energies": "Missed. 20 were too large by 0.17 eV on average (53% of the measured mean), as an offset and not a factor, and the other hybrids' were larger still. In GaN about 0.07 eV of that comes from how the measured ones are defined. Changes within a host were good to 28%, and those over 0.1 eV had the right sign in 96% of pairs. Ten phonon energies were 37% too low, largely as they leave out the ions beyond the cell.", "light": "Missed. All 16 energies were too low, by 0.45 eV on average (17%; DD-r²SCAN's missed by 12% and HISS's by 11%) and by up to 1.3 in ZnO, though changes over 0.2 eV within a host all had the right sign. Ten widths in GaN were within 11% on average, but their order was unreliable.", "cross_sections": "Missed badly. 30 of 44 got a value. The 16 that release under three times their relaxation energy were off by a median factor of 10, and by up to 10⁵. The other 14 were off by a median factor of about 6,000, and by up to 10¹⁰ or more, nearly all too low, as were all 7 at attractive centres.", "barriers": "Missed. The cross-sections' own had a value for only 11, which missed by 0.02 eV on average, or as much as their size. Of the 16 classical barriers on the curves, 8 were under 0.1 eV, and the rest were 0.12 to 2.3 eV. So a high barrier or a small cross-section here doesn't show that the real capture is slow."}, "known_error": "A random sample, of 69 levels of 25 defects, was repeated in HSE06 in a cell about twice as large, at one k-point. In gaps over 2 eV the levels moved by 0.3% of the gap on average, the relaxation energies by 1.5% of their mean and the barriers by 5% of theirs. In narrower gaps those were 1.3%, 7% and 27%, the last mostly in a few cases. Cross-sections typically moved under twofold, but at worst by over 10⁵ (in Ge). By the later, fuller set of those repeats, about one in nine distances between the minima, and one in seven Huang–Rhys factors, moved by 10% or more. Searching 26 crossings in all coordinates changed their barriers by about 20% of their mean, and lowered 5 by over 0.1 eV. In a small cell, VASP's HSE06 repeated 172 sums of the two relaxation energies to 0.3% of their mean in the wider gaps, and to 0.5% in the narrower. In one more it ended in another electronic state, and was 55% higher. A barrier that rests on an extended curve is rough. Searching 61 defects again, with three times the random moves, found a lower state at 7 of their 183 stable charges (4%).", "definitions": "Q is the mass-weighted distance along the straight line from the higher charge's minimum (x = 0) to the lower's (x = 1). A charge's relaxation energy is its energy at the other's structure above its own minimum. Its phonon energy is from the cell's curvature along Q about that minimum, and its Huang–Rhys factor counts the phonons in its relaxation. A barrier on the curves is the least classical energy at which the two states meet, with the carrier at its band's edge. Tunnelling or a crossing off the line can make a real activation energy far lower, and a repulsive centre's field adds to it. Marcus's is (released − λ)²/4λ, for the mean relaxation energy λ, where the two are within twofold. A capture is inverted if it releases more than the final charge's relaxation energy. Light's energies are vertical ones, between the level and that band's edge. They're given where they lie in the gap and both charges keep the carrier on the defect, and don't show that it glows. A width is at half height, for a Gaussian. It takes one vibration along the line for all those in the cell, and so is narrower than they would give wherever soft and stiff ones both take part. A cross-section is for direct capture by many phonons alone, into one final structure, and is the coefficient over √(3kT/m), with the density-of-states mass. It leaves out capture through excited or hydrogen-like states, other vibrations, Auger capture and light, so a real one can be far larger. The carrier is taken to be in its band, though many oxides trap holes by themselves. A host's atom between the sites, with an empty site beside it, has sometimes just swung aside by about 1 Å, with its bonds whole. A small v is a vacancy.", "notes_with_values_in_HSE06_unless_they_name_another_method": ["Some of these results are doubtful; see the notes after them."], "band_gap_eV": {"HSE06": 3.14, "DD-r²SCAN": 3.5, "HISS": 3.68, "r²SCAN": 2.61}, "level_above_valence_band_eV": {"HSE06": 2.87, "DD-r²SCAN": 2.96, "HISS": 3.0, "r²SCAN": 2.6}, "distance_between_the_minima_u½Å": {"HSE06": 0.69, "DD-r²SCAN": 0.66, "HISS": 0.69, "r²SCAN": 0.68}, "longest_move_of_an_atom_Å": {"HSE06": 0.08, "DD-r²SCAN": 0.07, "HISS": 0.08, "r²SCAN": 0.07}, "part_of_each_relaxation_energy_from_ions_beyond_the_cell_eV": 0.09, "states": [{"charge": -1, "net_spin_μB": 1, "structure_in_HSE06": "One B lies on a 4-fold site of C, with 3 Si at 1.92 to 1.93 Å and 1 V at 1.99 Å. One V lies on a 4-fold site of Si, with 3 C at 1.98 Å and 1 B at 1.99 Å. Those two atoms are 1.99 Å apart.", "relaxation_energy_eV": {"HSE06": 0.35, "DD-r²SCAN": 0.35, "HISS": 0.39, "r²SCAN": 0.3}, "phonon_energy_meV": {"HSE06": 68, "DD-r²SCAN": 72, "HISS": 74, "r²SCAN": 63}, "Huang_Rhys_factor": {"HSE06": 4.6, "DD-r²SCAN": 4.4, "HISS": 4.8, "r²SCAN": 4.1}}, {"charge": -2, "net_spin_μB": 2, "structure_in_HSE06": "One B lies on a 4-fold site of C, with 3 Si at 1.90 Å and 1 V at 2.07 Å. One V lies on a 4-fold site of Si, with 3 C at 2.03 Å and 1 B at 2.07 Å. Those two atoms are 2.07 Å apart.", "relaxation_energy_eV": {"HSE06": 0.34, "DD-r²SCAN": 0.34, "HISS": 0.39, "r²SCAN": 0.29}, "phonon_energy_meV": {"HSE06": 66, "DD-r²SCAN": 70, "HISS": 72, "r²SCAN": 60}, "Huang_Rhys_factor": {"HSE06": 4.6, "DD-r²SCAN": 4.4, "HISS": 4.9, "r²SCAN": 4.1}}], "electron_capture": {"reaction": "B_C–V_Si(-1) + e⁻ → B_C–V_Si(-2)", "centre": "repulsive", "energy_released_eV": {"HSE06": 0.27, "DD-r²SCAN": 0.54, "HISS": 0.68, "r²SCAN": 0.01}, "barrier_on_the_curves_eV": {"HSE06": 0.0, "DD-r²SCAN": 0.03, "HISS": 0.06, "r²SCAN": 0.07}, "Marcus's_barrier_eV": {"HSE06": 0.0, "DD-r²SCAN": 0.03, "HISS": 0.06, "r²SCAN": 0.07}, "emitted_light_eV": {"DD-r²SCAN": 0.2, "HISS": 0.29}, "absorbed_light_that_frees_the_carrier_eV": {"HSE06": 0.62, "DD-r²SCAN": 0.89, "HISS": 1.08, "r²SCAN": 0.31}, "direct_multiphonon_cross_section_at_300_K_cm²": {"HSE06": 3.9e-19, "DD-r²SCAN": 2.9e-19, "HISS": 2e-19, "r²SCAN": 3e-20}, "its_range_among_the_hybrids_in_decades": 0.3, "in_HSE06": {"coupling_eV_per_u½Å": 0.0061, "coupling_taken_at": "B_C–V_Si(-2)", "Sommerfeld_factor_at_300_K": 0.014, "coefficient_at_300_K_cm³_per_s": 7.7e-12, "cross_section_cm²": {"150 K": 1.2e-19, "450 K": 6.1e-19}, "its_activation_energy_near_300_K_eV": 0.03}}, "hole_capture": {"reaction": "B_C–V_Si(-2) + h⁺ → B_C–V_Si(-1)", "centre": "attractive", "energy_released_eV": {"HSE06": 2.87, "DD-r²SCAN": 2.96, "HISS": 3.0, "r²SCAN": 2.6}, "barrier_rests_on_an_extended_curve_in": "HSE06, DD-r²SCAN, HISS and r²SCAN", "barrier_on_the_curves_eV": {"HSE06": "over 2.5", "DD-r²SCAN": "over 2.5", "HISS": "over 2.5", "r²SCAN": "over 2.5"}, "Marcus's_barrier_eV": {"HSE06": "over 2.5", "DD-r²SCAN": "over 2.5", "HISS": "over 2.5", "r²SCAN": "over 2.5"}, "emitted_light_eV": {"HSE06": 2.52, "DD-r²SCAN": 2.61, "HISS": 2.61, "r²SCAN": 2.3}, "its_width_at_0_K_eV": {"HSE06": 0.4, "DD-r²SCAN": 0.4, "HISS": 0.42, "r²SCAN": 0.37}, "absorbed_light_that_frees_the_carrier_eV": {"DD-r²SCAN": 3.3, "HISS": 3.39}, "doubts_on_the_cross_section": "In HSE06 the capture releases over three times its relaxation energy, where one vibration gives far too little, and other routes usually take over. An attractive centre often captures much faster through its hydrogen-like states.", "direct_multiphonon_cross_section_at_300_K_cm²": {"HSE06": "under 1e-24", "DD-r²SCAN": "under 1e-24", "HISS": "under 1e-24", "r²SCAN": "under 1e-24"}, "in_HSE06": {"coupling_eV_per_u½Å": 0.0087, "coupling_taken_at": "B_C–V_Si(-1)", "Sommerfeld_factor_at_300_K": 27.0}}, "agreement_between_methods": {"the_level_lies": {"in the gap's upper half": "HSE06, DD-r²SCAN, HISS and r²SCAN"}, "the_lower_barrier_on_the_curves_is": {"the electron's": "HSE06, DD-r²SCAN, HISS and r²SCAN"}, "the_electron's_capture_is": {"not inverted": "HSE06 and r²SCAN", "inverted": "DD-r²SCAN and HISS"}, "the_hole's_capture_is": {"inverted": "HSE06, DD-r²SCAN, HISS and r²SCAN"}, "range_of_λ_among_the_hybrids_as_percent_of_its_mean": 12}, "atoms_in_HSE06": {"orbital_that_takes_the_carrier": "By Löwdin's projections at x = 0.5 and one k-point, which can make like atoms differ, it has 83% on V1 (mostly d), and 1% on the half of the atoms that is furthest from the defect.", "bonds_and_near_distances_that_change_most_Å_from_-1_to_-2": ["B1–V1 1.993 → 2.069", "C1–V1 1.975 → 2.030", "C3–V1 1.976 → 2.027", "C2–V1 1.976 → 2.027", "Si4–C1 1.872 → 1.832", "Si3–B1 1.931 → 1.898"], "columns": "atom | place at x = 0, in Å from the defect's middle | move to x = 1, in Å | moments at x = 0 and 1, in μB | Bader charges likewise", "nearest_atoms": ["B1 | 0.01 0.01 1.00 | -0.02 -0.01 0.03 | -0.01 0.00 | -2.37 -2.54", "V1 | -0.01 -0.01 -1.00 | 0.00 0.00 -0.05 | 0.94 1.74 | 1.49 1.39", "Si1 | -0.01 1.81 1.64 | 0.00 -0.03 -0.01 | 0.00 0.01 | 2.69 2.67", "Si2 | 1.57 -0.91 1.64 | -0.02 0.01 -0.01 | 0.00 0.01 | 2.69 2.67", "Si3 | -1.57 -0.91 1.63 | 0.01 0.00 0.01 | -0.01 0.01 | 2.68 2.67", "C1 | 1.64 0.95 -1.51 | 0.05 0.03 -0.04 | 0.00 0.02 | -2.62 -2.73", "C2 | -0.02 -1.91 -1.53 | 0.01 -0.06 -0.01 | 0.00 0.02 | -2.63 -2.73", "C3 | -1.66 0.93 -1.53 | -0.05 0.04 -0.01 | 0.00 0.02 | -2.63 -2.73", "Si4 | 1.55 0.89 -3.38 | 0.02 0.01 0.00 | 0.00 0.02 | 2.85 2.86"]}, "curves_in_HSE06": {"columns": "x | Q in u½Å | the cell's energy in eV above its own minimum, of B_C–V_Si(-1) | of B_C–V_Si(-2). Brackets mark a point that the curve leaves out, as one charge's electrons are changing their state there or before it, and a dash one that wasn't obtained.", "points": ["-3.00 | -2.08 | 2.606 | (3.590)", "-2.23 | -1.54 | 1.407 | 2.646", "-1.48 | -1.02 | 0.607 | 1.562", "-0.73 | -0.50 | 0.144 | 0.757", "0.00 | 0.00 | 0.000 | 0.253", "0.25 | 0.17 | 0.017 | 0.142", "0.50 | 0.35 | 0.066 | 0.063", "0.75 | 0.52 | 0.148 | 0.016", "1.00 | 0.69 | 0.261 | 0.000", "1.75 | 1.21 | 0.779 | 0.138", "2.56 | 1.78 | 1.635 | 0.595", "3.40 | 2.36 | (2.739) | 1.394", "4.30 | 2.98 | – | 2.592"]}, "host_crystal": {"primitive_cell_Å": ["3.0779 0.0000 0.0000", "-1.5390 2.6655 0.0000", "0.0000 0.0000 10.0772"], "supercell_matrix": [[0, 4, 0], [2, -1, -1], [-5, -2, 0]], "nearest_image_Å": 12.3, "means_over_directions_in_r²SCAN": {"optical_permittivity": 6.64, "static_permittivity": 10.0, "mean_longitudinal_optical_phonon_meV": 121}, "masses_of_one_band_and_valley_in_HSE06": {"electron": {"density_of_states": 0.35, "harmonic_mean": 0.34}, "hole": {"density_of_states": 1.6, "harmonic_mean": 0.68}}}, "notes_on_the_results": {"notes_with_values_in_HSE06_unless_they_name_another_method": ["In the search for starts this pair at -2 lay above its separated parts at every Fermi level, so there it isn't bound, and would last only while they can't move."]}, "run_times": ["HSE06 relaxation and search for lower electronic states in our DFT code, 3 runs (160 atoms): 34 to 41 s each on one H100.", "HSE06 in our DFT code: both charges' relaxations, the points of both curves, and the searches for lower electronic states (160 atoms): 280 s on one H100.", "HSE06 relaxation of the perfect supercell, and band edges in the primitive cell, in our DFT code (160 atoms): 12 s on one H200.", "HSE06 electron–phonon couplings with the band edges in our DFT code (160 atoms): 152 s on one H100.", "DD-r²SCAN in our DFT code: both charges' relaxations, the points of both curves, and the searches for lower electronic states (160 atoms): 313 s on one H100.", "DD-r²SCAN relaxation of the perfect supercell, and band edges in the primitive cell, in our DFT code (160 atoms): 15 s on one H100.", "HISS in our DFT code: both charges' relaxations, the points of both curves, and the searches for lower electronic states (160 atoms): 314 s on one H100.", "HISS relaxation of the perfect supercell, and band edges in the primitive cell, in our DFT code (160 atoms): 33 s on one H200.", "r²SCAN in our DFT code: both charges' relaxations, the points of both curves, and the searches for lower electronic states (160 atoms): 1,317 s on 32 vCPUs (AMD EPYC 9755).", "r²SCAN relaxation of the perfect supercell, and band edges in the primitive cell, in our DFT code (160 atoms): 17 s on 32 vCPUs (AMD EPYC)."]}